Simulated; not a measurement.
{"formula": "ZnGe2F6", "space_group": "C2/c", "property": "orbital make-up of the electronic states", "method": {"name": "r²SCAN+rVV10, with Löwdin's projections of the states", "program": "our DFT code", "known_error": "In our tests on 61 crystals, our DFT code and VASP agreed within 0.05 eV on a centre and 1 point on a share nine times in ten, but another choice of orbitals often changes a share by 10 to 60% of itself, and typically moves a centre by 0.1 eV, or by 0.3 for an early metal's d and 0.7 for a metal's p."}, "notes": ["Our DFT code projects the states on free atoms' orbitals, made orthogonal by Löwdin's method, and our own script averages over energy, so counts and shares are approximate.", "A shell's centre is the mean energy of the middle 80% of its filled states, over all its element's atoms, and its marks are the means around their 10% and 90% points. Its count includes its share of the bonds, so a formally empty shell has one too.", "What a shell has below the lowest energy that is counted, as in the 2s bands of N, O and F, is left out, so its count can be short.", "In our tests against measurement (in arXiv:1505.05245 and arXiv:2007.11150), r²SCAN put the d states of Zn and Cd 1.6 to 3.2 eV too high.", "Energies are from the valence-band top, and states are counted down to −12 eV, or −17 for Zn 3d and Ge 4s. A shell may have gaps between its marks, so its centre is a mean and needn't be a level. Weight in a distant band can pull a mark far out, and the centre too.", "The shares of the highest filled and the lowest empty state are means over any states that are degenerate with them. Those within 0.3 eV can differ, since a flatter band nearby can outweigh that state.", "The rest of the states lies in shells that aren't named, such as most elements' outer s, or in no orbital, as between the atoms. Most metals' empty p shells aren't projected on, so their neighbours' counts and shares take in part of that weight.", "The remaining notes are on the crystal's structure and ground state.", "The gap of a halide in r²SCAN+rVV10 is typically 25 to 35% too narrow, by our tests."], "caution": "The crystal's structure or ground state is in some doubt; see the notes after the results.", "structure": {"cell": {"a": 10.577, "b": 12.151, "c": 5.927, "beta": 126.97}, "sites": [["Zn", "4e", 0, 0.054, 0.25], ["Ge", "8f", 0.1818, 0.3806, 0.1847], ["F", "8f", 0.1039, 0.0698, 0.6863], ["F", "8f", 0.1856, 0.1489, 0.4117], ["F", "8f", 0.1494, 0.5157, 0.2664]], "relaxed_in": "r²SCAN+rVV10", "starting_structure": "a calculated one from the Alexandria database"}, "values": {"filled_shells": {"Zn 3d": {"electrons_per_atom": 10.0, "centre_eV": -4.57, "lower_mark_eV": -6.1, "upper_mark_eV": -2.6}, "Ge 4s": {"electrons_per_atom": 1.7, "centre_eV": -3.69, "lower_mark_eV": -8.0, "upper_mark_eV": -0.4}, "Ge 4p": {"electrons_per_atom": 1.0, "centre_eV": -2.94, "lower_mark_eV": -5.9, "upper_mark_eV": -0.4}, "F 2p": {"electrons_per_atom": 5.6, "centre_eV": -4.01, "lower_mark_eV": -6.6, "upper_mark_eV": -2.3}}, "shares_within_0.3_eV_of_the_valence_band_top_percent": {"Ge 4s": 44, "F 2p": 32, "Ge 4p": 21, "Zn 3d": 1, "the rest": 1}, "shares_within_0.3_eV_of_the_conduction_band_bottom_percent": {"Ge 4p": 70, "F 2p": 11, "Ge 4s": 1, "the rest": 18}, "shares_of_the_highest_filled_state_percent": {"Ge 4s": 45, "F 2p": 33, "Ge 4p": 20, "Zn 3d": 1, "the rest": 1}, "shares_of_the_lowest_empty_state_percent": {"Ge 4p": 53, "F 2p": 11, "Ge 4s": 1, "the rest": 35}}, "ground_state": {"method": "r²SCAN+rVV10", "program": "our DFT code", "energy_above_hull_meV_per_atom": 120, "magnetic_order": "none"}, "notes_on_the_results": {"notes": ["The remaining notes are on the crystal's structure and ground state.", "The crystal's relaxation moved far from the starting structure."]}, "run_times": {"this_property": ["Our DFT code, r²SCAN+rVV10 single point with density of states (18 atoms, 80 k-points, 704-point k-mesh for the density of states): 40 s on 16 vCPUs (AMD EPYC)."]}}